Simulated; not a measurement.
{"formula": "Au2Se", "space_group": "P4/nmm", "property": "relaxed structure and formation energy", "method": {"name": "r²SCAN+rVV10", "program": "our DFT code", "known_error": "On layered crystals in our tests, it missed measured formation enthalpies by 0.08 eV per atom and volumes by 1.9% on average. Its competing phases and elements may have used any of our builds. Put on one zero, their energies agreed within 0.13 meV per atom in nine of ten, but about one magnetic run in fifty ended in another state."}, "notes": ["The values with spin–orbit coupling rest on a further run, with no atom moved. All the others leave it out. In our tests on six compounds, our DFT code and VASP differed by 0.01 eV per atom on average in the coupling's effect on the formation energy.", "The hull is built from a list of measured and predicted phases of these elements, in the same method. Most of those were relaxed by a learned potential and then loosely by DFT, which in a few left the potential's cell as it was.", "In our tests the cohesive energies of 22 transition metals missed by 0.4 eV per atom on average, and a compound carries its elements' errors in proportion.", "The formation energy is relative to fcc Au and trigonal Se."], "caution": "Some of these results are doubtful; see the notes after them.", "values": {"formation_energy_eV_per_atom": 0.047, "energy_above_hull_meV_per_atom": 106, "cohesive_energy_eV_per_atom": 3.4, "band_gap_eV": 0.0, "states_at_fermi_level_per_eV_per_atom": 0.004, "unenhanced_sommerfeld_coefficient_mJ_per_K2_per_mol_of_atoms": 0.01, "density_g_per_cm3": 10.91, "volume_Å3_per_atom": 23.99, "magnetic_order": "none", "formation_energy_with_spin_orbit_eV_per_atom": 0.07, "band_gap_with_spin_orbit_eV": 0.0, "states_at_fermi_level_with_spin_orbit_per_eV_per_atom": 0.008, "dimensions_of_bonding": 2, "is_polar": false, "nearest_neighbours_Å": {"Au–Se": 2.52}, "neighbours": {"Au": "2 Se at 2.52 Å (180° apart) and 4 Au at 2.85 Å", "Se": "4 Au at 2.52 Å"}, "lowest_mixture_of_other_formulas": [{"formula": "AuSe", "space_group": "C2/m", "share_of_atoms": 0.667, "formation_energy_eV_per_atom": -0.088, "structure_is_from": "the Materials Project"}, {"formula": "Au", "share_of_atoms": 0.333}], "energy_above_that_mixture_meV_per_atom": 106}, "structure": {"origin_choice": 2, "cell": {"a": 5.706, "c": 4.421}, "sites": [["Au", "4d", 0, 0, 0], ["Se", "2c", 0.25, 0.25, 0.343]], "relaxed_in": "r²SCAN+rVV10", "before_relaxation": {"source": "a calculated one from the Open Quantum Materials Database", "space_group": "P2_1/m", "cell": {"a": 4.413, "b": 5.898, "c": 5.824, "beta": 103.44}, "sites": [["Au", "2a", 0, 0, 0], ["Au", "2c", 0, 0, 0.5], ["Se", "2e", 0.3416, 0.25, 0.3043]]}}, "notes_on_the_results": {"notes": ["DFT reaches this structure both by itself and after a learned potential has taken the relaxation's first steps. No distortion of lower symmetry was looked for, except any that an order of spins or orbitals brings, so the crystal may be unstable against one.", "The states at the Fermi level are averaged over about 0.1 eV. The mesh of k-points doesn't resolve so few, so they and the Sommerfeld coefficient are only rough.", "The crystal's relaxation began in space group P2_1/m with 6 atoms in the primitive cell, and ended within 0.03 Å of the higher symmetry of space group P4/nmm.", "The strongest bonds, judged by their lengths, form layers, and the shortest contact between those is Au–Se at 3.54 Å.", "Another structure of this formula, one built by analogy with a form of Ag₂Se, in space group Pnma, lies 22 meV per atom above the crystal.", "No lower state came from starting with parallel spins.", "Any gap is under 0.05 eV, as the valence and conduction bands touch or nearly do.", "With spin–orbit coupling it has no gap, as the valence and conduction bands overlap by at least 0.26 eV.", "Its bands, in r²SCAN+rVV10, touch or overlap only slightly, and that functional can close a real gap."]}, "run_times": {"relaxation_and_ground_state": ["The learned potential PET-MAD, first guess at the structure, which DFT may not use (6 atoms): 14 s on 4 vCPUs (AMD EPYC).", "Our DFT code, r²SCAN+rVV10 single point, 7 runs (6 atoms): from 9 s (60 k-points, spin-polarised) to 19 s (210 k-points, spin-polarised, light settings) on 4 vCPUs (AMD EPYC), summing to 1.8 min.", "Our DFT code, r²SCAN+rVV10 relaxation, 6 runs (6 atoms): from 9 s (128 k-points, 6 steps) to 18 s (576 k-points, 4 steps) on 16 vCPUs (AMD EPYC), summing to 77 s.", "Our DFT code, r²SCAN+rVV10 relaxation, 2 runs (6 atoms, 60 k-points): 10 s (5 steps) and 12 s (6 steps) on 4 vCPUs (AMD EPYC).", "Our DFT code, r²SCAN+rVV10 single point with band energies, 2 runs (6 atoms, 300 k-points): 13 s (bands at 425 k-points) and 19 s (bands at 1,441 k-points) on 16 vCPUs (AMD EPYC).", "Our DFT code, r²SCAN+rVV10 single point with band energies (6 atoms, 300 k-points, bands at 20 k-points): 18 s on 4 vCPUs (AMD EPYC).", "Our DFT code, r²SCAN+rVV10 single point with density of states (6 atoms, 128 k-points, 1,024-point k-mesh for the density of states): 12 s on 16 vCPUs (AMD EPYC).", "Our DFT code, r²SCAN+rVV10+SOC single point with density of states (6 atoms, 128 k-points, 1,024-point k-mesh for the density of states): 27 s on 16 vCPUs (AMD EPYC).", "Our DFT code, r²SCAN+rVV10+SOC single point with band energies (6 atoms, 128 k-points, bands at 12 k-points): 11 s on 16 vCPUs (AMD EPYC).", "Together these used 53 vCPU-minutes."]}}